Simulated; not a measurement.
{"formula": "MoO2F2", "space_group": "Cmcm", "property": "Seebeck coefficient against doping and temperature", "of": {"carriers": "electrons"}, "method": {"name": "Boltzmann equation at a constant relaxation time, on HSE06's bands with spin–orbit coupling, as our own script fitted them to its levels and r²SCAN's", "program": "The DFT code and BoltzTraP2 26.3.1", "known_error": "In our only tests with gaps over 1 eV in r²SCAN, on three oxides and TiCoSb, whose gaps reach 2.2 eV, it fell short of all 14 measured coefficients, typically by a third. Our checks add no k-points between the lines that a note describes, so a value can occasionally be off by several times what they show, above all where many bands cross near an edge, as in a supercell."}, "notes": ["Each mass is that of one parabolic band with as many electrons and the same conductivity or Seebeck coefficient.", "While one sign of carrier conducts, the coefficient depends on how the relaxation time changes with energy, and not on its length. The second set of values has scattering in proportion to the density of states, which in doped crystals missed measurements by more, nearly always falling short, and sometimes had the wrong sign.", "Doping only moves the Fermi level in the static crystal's bands, which is crude at 10²¹ per cm³. Phonon drag and polarons are left out, and whether the crystal can be so doped or so heated isn't calculated.", "The remaining notes are on the crystal's structure and ground state.", "In a wide-gap oxide of Ti, V, Nb, Ta, Mo or W, the gap in r²SCAN+rVV10 is typically 0 to 15% below the measured edge of absorption, by our tests."], "caution": "Some of these results are doubtful; see the notes after them.", "values": {"net_doping_per_cm3": [1e+18, 1e+19, 1e+20, 1e+21], "seebeck_coefficient_microvolt_per_K": {"300 K": [-600, -402, -205, -67], "600 K": [-684, -485, -290, -121], "900 K": [-747, -548, -352, -173]}, "seebeck_coefficient_with_scattering_by_density_of_states_microvolt_per_K": {"300 K": [-583, -384, -185, -14], "600 K": [-636, -438, -240, -52], "900 K": [-680, -482, -284, -93]}, "seebeck_coefficient_by_axis_microvolt_per_K": {"a": {"300 K": [-598, -400, -203, -62], "600 K": [-678, -480, -284, -114], "900 K": [-740, -542, -346, -168]}, "b": {"300 K": [-602, -404, -208, -72], "600 K": [-688, -490, -295, -125], "900 K": [-750, -552, -355, -175]}, "c": {"300 K": [null, null, null, null], "600 K": [null, null, null, null], "900 K": [null, null, null, null]}}, "conductivity_over_relaxation_time_1e18_per_ohm_m_s": {"300 K": [0.033, 0.33, 3.2, 27], "600 K": [0.028, 0.28, 2.7, 23], "900 K": [0.022, 0.22, 2.2, 19]}, "conductivity_over_relaxation_time_by_axis_1e18_per_ohm_m_s": {"a": {"300 K": [0.051, 0.51, 4.9, 39], "600 K": [0.042, 0.42, 4.1, 33], "900 K": [0.033, 0.33, 3.2, 27]}, "b": {"300 K": [0.048, 0.47, 4.7, 41], "600 K": [0.042, 0.42, 4.1, 36], "900 K": [0.034, 0.34, 3.4, 29]}, "c": {"300 K": [null, null, null, null], "600 K": [null, null, null, null], "900 K": [null, null, null, null]}}, "fermi_level_above_the_conduction_band_bottom_eV": {"300 K": [-0.13, -0.07, 0.0, 0.14], "600 K": [-0.3, -0.18, -0.06, 0.11], "900 K": [-0.5, -0.32, -0.14, 0.07]}, "conductivity_mass_in_electron_masses": {"300 K": [0.86, 0.86, 0.88, 1.1], "600 K": [1.0, 1.0, 1.0, 1.2], "900 K": [1.3, 1.3, 1.3, 1.5]}, "seebeck_mass_in_electron_masses": {"300 K": [2.3, 2.3, 2.2, 2.3], "600 K": [2.2, 2.2, 2.2, 2.3], "900 K": [2.4, 2.4, 2.4, 2.5]}, "highest_power_factor_over_relaxation_time_1e10_W_per_m_K2_s": {"300 K": 14, "600 K": 34, "900 K": 57}, "doping_at_that_power_factor_per_cm3": {"300 K": 2e+20, "600 K": 6e+20, "900 K": 1e+21}, "seebeck_coefficient_at_that_power_factor_microvolt_per_K": {"300 K": -165, "600 K": -149, "900 K": -173}, "gap_of_these_bands_eV": 4.29}, "structure": {"cell": {"a": 5.517, "b": 5.593, "c": 8.182}, "sites": [["Mo", "4c", 0, 0.1663, 0.25], ["O", "8g", 0.2439, 0.9768, 0.25], ["F", "8f", 0, 0.2543, 0.0318]], "relaxed_in": "r²SCAN+rVV10", "starting_structure": "a calculated one from the Alexandria database"}, "ground_state": {"method": "r²SCAN+rVV10", "program": "dft", "energy_above_hull_meV_per_atom": 0, "magnetic_order": "none"}, "notes_on_the_results": {"notes": ["The bands are r²SCAN's, corrected by a fit to HSE06's own levels at 48 k-points. Near the edges the fit misses a point that is left out of it by about 2 meV, on average.", "The bands have a gap of 4.29 eV, against a gap of 3.30 eV in r²SCAN with spin–orbit coupling.", "Within 0.3 eV of their bottom, the conduction bands have minima at a point near k = (0.25, 0, 0.5) (2 valleys), at a point near k = (0.23, 0, 0.5) (2 valleys, 0.13 eV higher) and at Γ (one valley, 0.28 eV higher). Here k is in the reciprocal axes of the conventional cell. Valleys with a barrier of under 15 meV between them count as one. Where two bands cross, the interpolation can make the crossing look like a valley.", "The sums count the calculated bands' states within 1.2 eV of the band edges, with BoltzTraP2's limit on the Fermi function's argument (fd._FD_XMAX) set to 60. For the second set, our script finds the mean squared velocity at each energy in bins of 0.005 meV, on up to eight randomly shifted k-meshes.", "BoltzTraP2 interpolated the bands from 498 k-points that symmetry leaves distinct, and misses further points near the edges by about 1 meV. The crystal's lattice planes lie up to 8.2 Å apart, so each k-point near a band edge was put on a line of 12 across the zone, at right angles to those planes. As a check, the sums were repeated with lines of half as many, and with a Fourier series that is smoother from one line to the next, each time with other random shifts. That changes the given tables of Seebeck coefficients and conductivities by 5% or less, with a coefficient's size taken as at least 86 μV/K and at most 500. Any that it changes by over 5%, or doesn't give, is null, as is an axis's coefficient wherever its conductivity is. So is any mass or power factor that rests on one, or itself changes by over 10%, or whose best doping isn't settled. The values along an axis are null wherever it conducts under 2% as well as the best, since the fit's errors of a few meV can exceed the bands' own dispersion along it.", "The values without an axis are for grains of all orientations side by side. It can conduct under 5% as well along c as it does at best, so the coefficient there is of little use.", "The highest power factor is sought among the dopings of 10¹⁷ to 10²¹ per cm³ that give the coefficient the carriers' own sign, and leave the Fermi level within 0.5 eV of the gap. At 900 K it is still rising at one of those limits."]}, "run_times": {"this_property": ["r²SCAN single point, 2 runs (10 atoms): 5 s (64 k-points) and 9 s (300 k-points) on 4 vCPUs (AMD EPYC).", "r²SCAN single point with band energies, 3 runs (10 atoms, 64 k-points): from 5 s (bands at 10 k-points) to 9 s (bands at 103 k-points) on 4 vCPUs (AMD EPYC), summing to 21 s.", "r²SCAN+SOC single point with band energies, 4 runs (10 atoms, 64 k-points): from 7 s (bands at 18 k-points) to 24 s (bands at 141 k-points) on 16 vCPUs (Intel Xeon), summing to 66 s.", "r²SCAN+SOC single point with band energies (10 atoms, 64 k-points, bands at 8 k-points): 15 s on 4 vCPUs (Intel Xeon).", "Gaussian-process model of a hybrid's correction to the bands, 3 runs: 1 to 2 s each on 4 vCPUs (AMD EPYC), summing to 5 s.", "HSE06+SOC single point with band energies, 2 runs (10 atoms, 75 k-points, light settings): 50 s (bands at 12 k-points) and 90 s (bands at 18 k-points) on 16 vCPUs (Intel Xeon).", "r²SCAN+SOC single point with band energies, 2 runs (10 atoms, 64 k-points): 20 s (bands at 128 k-points) and 27 s (bands at 127 k-points) on 16 vCPUs (Intel Xeon).", "BoltzTraP2, band interpolation and Boltzmann transport, 3 runs (10 atoms, 12 bands): from 22 s (498 irreducible k-points) to 24 s (303 irreducible k-points) on 4 vCPUs (AMD EPYC), summing to 70 s.", "BoltzTraP2, band interpolation and search for valleys (10 atoms, 12 bands, 249 irreducible k-points): 3 s on 4 vCPUs (AMD EPYC).", "Together these used 76 vCPU-minutes."]}}